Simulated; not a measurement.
{"formula": "NHS2O4F2", "space_group": "P2_1", "property": "Bader charges", "method": {"name": "r²SCAN+rVV10, with Bader's analysis of the density", "program": "our DFT code", "known_error": "In our tests on over 100 crystals, our DFT code's and VASP's mean charges of an element differed by 0.01 e in the median, and by about 0.3 e at most, in perchlorates, where our DFT code's match a calculation with all the electrons."}, "notes": ["A Bader charge is not an oxidation state: in a salt it's usually smaller, and in an alloy it also counts how the atoms share the space.", "Our own script averages the atoms' charges, and gives any maximum of the density on a bond between two like atoms of a non-metal or metalloid to those atoms.", "The remaining notes are on the crystal's structure and ground state.", "In a crystal of molecules, the gap in r²SCAN+rVV10 was typically 35 to 45% narrower than by G₀W₀ in our tests."], "values": {"mean_charges_e": {"N": -1.6, "H": 0.56, "S": 3.92, "O": -1.34, "F": -0.71}, "mean_basin_volumes_Å3": {"N": 13.4, "H": 2.2, "S": 3.9, "O": 17.8, "F": 14.8}}, "structure": {"cell": {"a": 5.163, "b": 7.558, "c": 6.626, "beta": 102.97}, "sites": [["N", "2a", 0.1475, 0, 0.2422], ["H", "2a", 0.0483, 0.4629, 0.781], ["S", "2a", 0.2214, 0.1918, 0.3605], ["S", "2a", 0.3252, 0.9075, 0.0977], ["O", "2a", 0.0038, 0.236, 0.4477], ["O", "2a", 0.2156, 0.739, 0.0395], ["O", "2a", 0.3374, 0.3088, 0.2392], ["O", "2a", 0.4033, 0.4353, 0.8067], ["F", "2a", 0.2645, 0.0255, 0.9008], ["F", "2a", 0.4523, 0.1295, 0.5398]], "relaxed_in": "r²SCAN+rVV10", "starting_structure": "a calculated one from the Materials Project"}, "ground_state": {"method": "r²SCAN+rVV10", "program": "our DFT code", "energy_above_hull_meV_per_atom": 75, "magnetic_order": "none"}, "run_times": {"this_property": ["Our DFT code, r²SCAN+rVV10 single point with Bader charges (20 atoms, 160 k-points): 20 s on 16 vCPUs (Intel Xeon)."]}}